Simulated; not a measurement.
{"formula": "K2SrCl4", "space_group": "Pbam", "property": "refractive index and optical absorption", "method": {"name": "r²SCAN+rVV10 by independent particles, moved to HSE06's gap, without excitons, local fields, phonons or spin–orbit coupling", "program": "dft", "known_error": "In our tests on 54 crystals with direct gaps over 1.2 eV, it missed the refractive index measured below the gap by 3% on average, while Abbe numbers were about a quarter too high, and absorption near the edge was often only half the measured."}, "notes": ["The onsets rest on HSE06's gap, which is too narrow in such halides, and leave out excitons, which lower a real edge and so take back part of that error. In our tests on five, that gap lay from 1.5 eV under the measured edge of absorption to 0.3 above it.", "The remaining notes are on the crystal's structure and ground state.", "The gap of a halide in r²SCAN+rVV10 is typically 25 to 35% too narrow, by our tests."], "values": {"refractive_index_at_long_wavelengths": 1.59, "electronic_permittivity": 2.51, "refractive_index_at_589_nm": 1.6, "refractive_index_at_589_nm_by_polarisation": {"along a": 1.6, "along b": 1.6, "along c": 1.61}, "birefringence_at_long_wavelengths": 0.006, "birefringence_at_589_nm": 0.007, "abbe_number": 50, "onset_of_direct_absorption_at_1_per_μm_eV": 6.6, "onset_above_band_gap_eV": 0.07, "onset_of_direct_absorption_at_10_per_μm_eV": 7.56, "direct_absorption_at_589_nm_per_μm": 0, "efficiency_of_an_ideal_solar_cell_0.5_μm_thick_by_direct_absorption_percent": 0.0}, "structure": {"cell": {"a": 7.689, "b": 12.565, "c": 4.438}, "sites": [["K", "4g", 0.0786, 0.3165, 0], ["Sr", "2b", 0, 0, 0.5], ["Cl", "4g", 0.2336, 0.0474, 0], ["Cl", "4h", 0.1426, 0.7913, 0.5]], "relaxed_in": "r²SCAN+rVV10", "starting_structure": "a calculated one from the Alexandria database"}, "ground_state": {"method": "r²SCAN+rVV10", "program": "dft", "energy_above_hull_meV_per_atom": 18, "magnetic_order": "none"}, "notes_on_the_results": {"notes": ["Every transition is moved up by 0.81 eV, which makes the least direct gap 6.54 eV, as in HSE06. That is also its band gap.", "The transition across r²SCAN+rVV10's least direct gap, at Γ, is allowed: its Kane energy 2|p|²/m is 1.77 eV, as a mean over polarisations (0.00 along a, 5.3 along b and 0.00 along c). Another strong transition lies only 0.07 eV higher, and isn't counted.", "Some polarisation reaches 1 per μm at 6.55 eV, and at 6.75 eV all of them do, a spread of 0.20 eV. By axis, it is first reached at 6.61 eV along a, 6.55 eV along b and 6.75 eV along c.", "Up to 14 eV, the mean ε₂, smoothed by 0.1 eV, has peaks of 3.8 at 8.6 eV, 3.2 at 9.5 eV and 3.6 at 10.9 eV.", "The remaining notes are on the crystal's structure and ground state.", "Another structure of this formula, one from the Materials Project in space group Cc, lies 7 meV per atom below the crystal."]}, "run_times": {"this_property": ["HSE06 single point with band energies (14 atoms, 18 k-points, bands at 6 k-points): 34 s on 16 vCPUs (Intel Xeon).", "r²SCAN+rVV10 single point with independent-particle optics (14 atoms, 48 k-points, 24-point k-mesh for the optics, 148 bands, k·p interpolation between the k-points): 82 s on 4 vCPUs (Intel Xeon).", "r²SCAN+rVV10 single point with independent-particle optics (14 atoms, 48 k-points, 1 k-point for the optics, 57 empty bands): 44 s on 4 vCPUs (Intel Xeon).", "Together these used 17 vCPU-minutes."]}}